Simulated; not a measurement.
{"formula": "C9H18N4O5", "space_group": "P2_1", "property": "relaxed structure and formation energy", "method": {"name": "r²SCAN+rVV10", "program": "dft", "known_error": "On molecular and organic crystals with hydrogen in our tests, none with a Hubbard U, it put 14 formation energies 0.1 eV per atom below their measured enthalpies, and made volumes 5% too small, on average. Its competing phases and elements may have used any of our builds. Put on one zero, their energies agreed within 0.13 meV per atom in nine of ten, but about one magnetic run in fifty ended in another state."}, "notes": ["The hull is built from a list of measured and predicted phases of these elements, in the same method. Most of those were relaxed by a learned potential and then loosely by DFT, which in a few left the potential's cell as it was.", "The formation energy leaves out zero-point energy, which matters with so much hydrogen, and in our tests those of compounds rich in N–H bonds lay 0.06 to 0.19 eV per atom below their measured enthalpies.", "The cohesive energy is relative to free atoms, and not to free molecules.", "An organic compound can lie far above the hull and still keep, since its bonds change only over high barriers.", "The groups are judged by their atoms' distances, and leave out bonds to metals.", "A label such as C1 counts that element's sites, in the structure's order.", "The formation energy is relative to graphite, H₂ molecules, O₂ molecules and N₂ molecules.", "Our list of phases has no other structure of this formula, so none was compared.", "In a crystal of molecules, the gap in r²SCAN+rVV10 was typically 35 to 45% narrower than by G₀W₀ in our tests."], "structure": {"cell": {"a": 4.554, "b": 14.713, "c": 8.844, "beta": 90.44}, "sites": [["C", "2a", 0.0195, -0.0079, 0.2081], ["C", "2a", 0.041, 0, 0.4967], ["C", "2a", 0.0884, 0.0644, 0.1171], ["C", "2a", 0.1705, 0.9622, 0.3492], ["C", "2a", 0.2447, 0.9705, 0.6252], ["C", "2a", 0.2684, 0.7904, 0.8963], ["C", "2a", 0.2879, 0.4912, 0.9783], ["C", "2a", 0.408, 0.8309, 0.7568], ["C", "2a", 0.4628, 0.2601, 0.3533], ["H", "2a", 0.0656, 0.2246, 0.7723], ["H", "2a", 0.028, 0.6279, 0.4031], ["H", "2a", 0.0204, 0.851, 0.6239], ["H", "2a", 0.0859, 0.746, 0.8648], ["H", "2a", 0.1261, 0.623, 0.5844], ["H", "2a", 0.1162, 0.6073, 0.0906], ["H", "2a", 0.1811, 0.475, 0.4851], ["H", "2a", 0.1866, 0.844, 0.9705], ["H", "2a", 0.1663, 0.8881, 0.3567], ["H", "2a", 0.2314, 0.1273, 0.4608], ["H", "2a", 0.2618, 0.114, 0.1264], ["H", "2a", 0.2851, 0.7233, 0.2364], ["H", "2a", 0.3433, 0.3447, 0.7891], ["H", "2a", 0.3574, 0.2868, 0.638], ["H", "2a", 0.4011, 0.9825, 0.3433], ["H", "2a", 0.4273, 0.7497, 0.9597], ["H", "2a", 0.4662, 0.4759, 0.0547], ["H", "2a", 0.4118, 0.3765, 0.213], ["O", "2a", 0.1084, 0.6845, 0.2352], ["O", "2a", 0.2838, 0.2911, 0.4495], ["O", "2a", 0.3858, 0.2824, 0.7483], ["O", "2a", 0.4424, 0.0207, 0.6715], ["O", "2a", 0.4608, 0.6785, 0.6552], ["N", "2a", 0.0301, 0.1004, 0.4922], ["N", "2a", 0.1079, 0.5624, 0.0006], ["N", "2a", 0.1978, 0.8846, 0.6698], ["N", "2a", 0.2183, 0.4468, 0.853]], "relaxed_in": "r²SCAN+rVV10", "before_relaxation": {"source": "a measured one from the Crystallography Open Database", "space_group": "P2_1", "cell": {"a": 4.671, "b": 14.929, "c": 9.041, "beta": 90.13}, "sites": [["C", "2a", 0.0277, 0, 0.2019], ["C", "2a", 0.0458, 0.0029, 0.485], ["C", "2a", 0.085, 0.0701, 0.1111], ["C", "2a", 0.1821, 0.973, 0.3389], ["C", "2a", 0.2441, 0.9725, 0.6099], ["C", "2a", 0.2564, 0.7981, 0.8781], ["C", "2a", 0.2736, 0.4941, 0.9766], ["C", "2a", 0.4008, 0.8358, 0.7416], ["C", "2a", 0.4661, 0.2644, 0.3594], ["H", "2a", 0.0237, 0.2205, 0.7778], ["H", "2a", 0.0347, 0.6216, 0.4159], ["H", "2a", 0.045, 0.858, 0.6143], ["H", "2a", 0.0992, 0.755, 0.8405], ["H", "2a", 0.1024, 0.6198, 0.5778], ["H", "2a", 0.1292, 0.6021, 0.0715], ["H", "2a", 0.1499, 0.4771, 0.5056], ["H", "2a", 0.1881, 0.8459, 0.9463], ["H", "2a", 0.2017, 0.9072, 0.3437], ["H", "2a", 0.2154, 0.1297, 0.4628], ["H", "2a", 0.23, 0.1165, 0.124], ["H", "2a", 0.2735, 0.715, 0.2359], ["H", "2a", 0.3334, 0.3402, 0.783], ["H", "2a", 0.3511, 0.2844, 0.6588], ["H", "2a", 0.3801, 0.9983, 0.3392], ["H", "2a", 0.4045, 0.7664, 0.9405], ["H", "2a", 0.4214, 0.4795, 0.0359], ["H", "2a", 0.4452, 0.3787, 0.2276], ["O", "2a", 0.1286, 0.686, 0.2375], ["O", "2a", 0.2834, 0.2925, 0.4507], ["O", "2a", 0.3647, 0.2854, 0.7484], ["O", "2a", 0.4339, 0.0214, 0.6563], ["O", "2a", 0.4573, 0.6848, 0.6509], ["N", "2a", 0.0228, 0.1022, 0.4894], ["N", "2a", 0.1086, 0.565, 0.0024], ["N", "2a", 0.2, 0.8875, 0.6512], ["N", "2a", 0.2015, 0.4523, 0.854]]}}, "values": {"formation_energy_eV_per_atom": -0.461, "energy_above_hull_meV_per_atom": 115, "cohesive_energy_eV_per_atom": 4.48, "band_gap_eV": 4.1, "gap_is_direct": false, "least_direct_gap_eV": 4.36, "density_g_per_cm3": 1.47, "volume_Å3_per_atom": 8.23, "magnetic_order": "none", "covalent_groups_of_non_metals_per_formula_unit": {"C9H14N4O3": 1, "H2O": 2}, "dimensions_of_bonding": 0, "is_polar": true, "nearest_neighbours_Å": {"H–O": 0.99, "H–N": 1.03, "C–H": 1.08, "C–O": 1.23, "C–N": 1.32, "C–C": 1.37}, "neighbours": {"C1": "2 C at 1.37 and 1.49 Å and 1 N at 1.38 Å", "C2 and C8": "1 H at 1.09 Å, 1 N at 1.46 to 1.48 Å and 2 C at 1.51 to 1.55 Å", "C3": "1 H at 1.08 Å, 1 N at 1.37 Å and 1 C at 1.37 Å (N–C–C 106°)", "C4": "2 H at 1.09 Å (107° apart) and 2 C at 1.49 and 1.54 Å (C–C–C 115°)", "C5": "1 O at 1.23 Å, 1 N at 1.34 Å (O–C–N 126°) and 1 C at 1.52 Å", "C6": "3 H at 1.09 Å and 1 C at 1.51 Å", "C7": "1 H at 1.08 Å and 2 N at 1.32 and 1.35 Å (N–C–N 111°)", "C9": "2 O at 1.25 and 1.27 Å (124° apart) and 1 C at 1.55 Å", "H1, H12 and H14": "1 O at 0.99 Å, facing 1 O at 1.70 to 1.74 Å (O–H···O 167 to 176°)", "H2 and H6": "1 N at 1.04 to 1.05 Å, facing 1 O at 1.71 to 1.74 Å (N–H···O 174 to 176°)", "H3, H5 and H10": "1 N at 1.03 to 1.04 Å, facing 1 O at 1.76 to 1.90 Å (N–H···O 159 to 178°)", "H4, H7, H8, H9, H11, H15, H16, H17 and H18": "1 C at 1.08 to 1.09 Å", "H13": "1 O at 1.01 Å, facing 1 N at 1.70 Å (O–H···N 172°)", "O1 and O3": "2 H at 0.99 to 1.01 Å (106 to 108° apart)", "O2, O4 and O5": "1 C at 1.23 to 1.27 Å", "N1": "3 H (1 at 1.03, 1 at 1.04 and 1 at 1.05 Å) and 1 C at 1.48 Å", "N2 and N3": "1 H at 1.03 to 1.04 Å and 2 C at 1.34 to 1.46 Å (C–N–C 108 to 124°)", "N4": "2 C at 1.32 and 1.38 Å (106° apart)"}, "lowest_mixture_of_other_formulas": [{"formula": "NH3·H2O", "space_group": "Pbca", "share_of_atoms": 0.389, "formation_energy_eV_per_atom": -0.675}, {"formula": "(NH4)2CO3·H2O", "space_group": "Pnma", "share_of_atoms": 0.236, "formation_energy_eV_per_atom": -0.855, "structure_is_from": "OQMD"}, {"formula": "C", "share_of_atoms": 0.222}, {"formula": "NH4CH2O2N", "space_group": "Ibam", "share_of_atoms": 0.153, "formation_energy_eV_per_atom": -0.731, "structure_is_from": "the Materials Project"}], "energy_above_that_mixture_meV_per_atom": 115}, "measured": ["Measured at an unlisted temperature: a = 4.671 Å, b = 14.929 Å, c = 9.041 Å and β = 90.13° (Steiner, Acta Crystallographica C, 1996; COD 2005515). The relaxed volume is 6.0% smaller. In the measured cell, the relaxed fractional coordinates put every atom but H within 0.19 Å of its measured place, and every H within 0.31 Å. A measured place of H is often rough, above all where it was found with X-rays, which hardly see H and put it too near the atom that it is bonded to."], "notes_on_the_results": {"notes": ["DFT reaches this structure both by itself and after a learned potential has taken the relaxation's first steps. No distortion of lower symmetry was looked for, except any that an order of spins or orbitals brings, so the crystal may be unstable against one.", "Its volume ends 6% smaller than in the measured structure from which it began. The calculation leaves out thermal and zero-point expansion.", "The strongest bonds, judged by their lengths, form separate C₉H₁₄O₃N₄ and H₂O groups, and the shortest contact between those is H–O at 1.70 Å. Between atoms other than H it is O–O at 2.68 Å.", "No moments survive from a start with parallel spins.", "The band gap is indirect, from the zone-boundary point k = (0.5, 0, 0) to the zone-boundary point k = (0, 0, 0.5). The least direct gap lies at the zone-boundary point k = (0.5, 0, −0.5). Here k is in the reciprocal axes of the conventional cell."]}, "run_times": {"relaxation_and_ground_state": ["The learned potential PET-MAD, first guess at the structure, which DFT may not use (72 atoms): 39 s on 4 vCPUs (Intel Xeon).", "r²SCAN+rVV10 single point, 2 runs (72 atoms, 16 k-points, spin-polarised): 20 to 26 s each on 16 vCPUs (AMD EPYC).", "r²SCAN+rVV10 relaxation, 3 runs (72 atoms): from 25 s (12 k-points, 10 steps) to 40 s (16 k-points, 13 steps) on 16 vCPUs (AMD EPYC), summing to 94 s.", "r²SCAN+rVV10 single point with band energies, 2 runs (72 atoms, 16 k-points): 19 s (bands at 15 k-points) and 37 s (bands at 41 k-points) on 16 vCPUs (AMD EPYC).", "Together these used 55 vCPU-minutes."]}}